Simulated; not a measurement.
{"formula": "Y2Mn2O7", "space_group": "Fd-3m", "property": "electronic permittivity and Born charges", "method": {"name": "HSE06 perturbation theory, with the ions held, on the structure from r²SCAN+U (U = 1.7 eV on Mn), in its magnetic order", "program": "dft", "known_error": "In our tests of HSE06 on 15 magnetic insulators, beside four in which it gave no value or didn't finish, the electronic permittivity was typically 6% from the measured one, and no crystal's mean error was much over 10%, except in two compounds of Eu, whose values were 20 and 51% too high."}, "notes": ["The indices and the reflectance, at normal incidence, hold well below the gap and above the vibrations, and the polarisability is by Clausius and Mossotti's relation.", "Tensors have x along a and y in the plane of a and b, and a Born tensor is that of the atom at its site's listed position, with a row for each direction of the field. An element's sites are numbered in the structure's order.", "The structure's stability wasn't tested in HSE06.", "The remaining notes are on the crystal's structure and ground state.", "In our tests on oxides, the gap in r²SCAN with a U missed measured ones by 0.5 eV on average, and was about as often too wide as too narrow.", "r²SCAN+U can choose the wrong magnetic order, or give one to a crystal that really has none."], "structure": {"origin_choice": 2, "cell": {"a": 9.914}, "sites": [["Y", "16c", 0, 0, 0], ["Mn", "16d", 0.5, 0.5, 0.5], ["O", "8a", 0.125, 0.125, 0.125], ["O", "48f", 0.4219, 0.125, 0.125]], "relaxed_in": "r²SCAN+U (U = 1.7 eV on Mn)", "starting_structure": "a measured one from the Crystallography Open Database"}, "values": {"electronic_permittivity": 6.14, "refractive_index": 2.48, "principal_refractive_indices": [2.479, 2.479, 2.479], "birefringence": 0.0, "reflectance_below_the_gap": 0.181, "electronic_polarisability_Å3_per_formula_unit": 18.4, "electronic_permittivity_tensor": [[6.14, 0, 0], [0, 6.14, 0], [0, 0, 6.14]], "born_charges_e": [{"site": "Y", "mean": 3.85, "tensor": [[3.85, 0.05, 0.05], [0.05, 3.85, 0.05], [0.05, 0.05, 3.85]]}, {"site": "Mn", "mean": 4.98, "tensor": [[4.98, -0.21, -0.21], [-0.21, 4.98, -0.21], [-0.21, -0.21, 4.98]]}, {"site": "O1", "mean": -2.61}, {"site": "O2", "mean": -2.51, "tensor": [[-1.71, 0, 0], [0, -2.91, -1.45], [0, -1.45, -2.91]]}]}, "ground_state": {"method": "r²SCAN+U", "program": "dft", "energy_above_hull_meV_per_atom": 0, "magnetic_order": "ferromagnetic"}, "run_times": {"this_property": ["HSE06 single point (22 atoms, 16 k-points, spin-polarised): 45 s on 16 vCPUs (Intel Xeon).", "HSE06 DFPT permittivity and Born charges with their ground state, 2 runs (22 atoms, 2×2×2 k-mesh for the exact exchange in that response, spin-polarised): 17 min (4×4×4 k-mesh, 6×6×6 k-mesh for the field's response in a reduced basis) and 23 min (16 k-points, 32-point k-mesh for the field's response in a reduced basis) on 16 vCPUs (AMD EPYC).", "Together these used 11 vCPU-hours."]}}